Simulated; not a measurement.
{"formula": "CuGaSeS", "space_group": "I2_12_12_1", "property": "point defect", "of": {"defect": "Cu vacancy"}, "method": {"name": "DD-RSH-CAM supercell at one k-point, with the atoms held where r²SCAN left them after a search in PBEsol, and corrected for its size", "program": "VASP 6.6.1, with our DFT code for the band gap and the permittivities, and pydefect 0.10.1 for the correction", "known_error": "This sort of defect wasn't checked systematically, but donors' levels deeper than 0.1 eV were 0.4 eV from measured ones on average, and anion vacancies' 0.2 eV."}, "notes": ["Charges from +1 to −1 were calculated, in a supercell of 48 atoms whose images lie 10.2 Å apart. There, at one mean-value k-point, away from Γ, VASP relaxed six defect structures with PBEsol, and then, with r²SCAN, the best at each charge that the defect held. A relaxation stops, often at its first step in the second functional, once it is predicted to gain under 4 meV more in the first or 8 meV in the second, and that gain is counted. One that runs out of steps may have up to 50 meV left. The size correction (after Kumagai and Oba) uses a static permittivity of 10.4 to 11.2 by axis.", "A shallow level's depth isn't the hybrid's own, since the model takes its mass and permittivity from the study in r²SCAN.", "The remaining notes are on the crystal's structure and ground state.", "r²SCAN puts Cu's and Ag's filled d levels too high, so such a compound's gap is typically 0.6 to 1.1 eV too narrow, and can close."], "caution": "Some of these results are doubtful; see the notes after them.", "structure": {"cell": {"a": 5.437, "b": 5.477, "c": 10.821}, "sites": [["Cu", "4c", 0, 0.25, 0.1101], ["Ga", "4c", 0, 0.25, 0.6216], ["Se", "4a", 0.7593, 0, 0.25], ["S", "4b", 0.25, 0.9949, 0]], "relaxed_in": "r²SCAN", "starting_structure": "a calculated one from the Materials Project"}, "values": {"host_band_gap_eV": 2.3, "stable_charges": [0, -1], "transition_levels": [{"charges": "0/-1", "above_valence_band_eV": 0.06, "below_conduction_band_eV": 2.24, "kind": "shallow acceptor"}]}, "ground_state": {"method": "r²SCAN", "program": "our DFT code", "energy_above_hull_meV_per_atom": 8, "magnetic_order": "none"}, "notes_on_the_results": {"notes": ["VASP then ran DD-RSH-CAM on two of the defect's structures and on the perfect cell, with the atoms held. Those are the states that were stable in r²SCAN or might become so, and the hybrid hasn't tested any other charge. The valence-band top is the perfect cell's highest level, moved by r²SCAN's step from its k-point to the true top, and the gap of 2.3 eV is DD-RSH-CAM's by our DFT code. DD-RSH-CAM's share of exact exchange falls from 100% at short range to 12% at long range, which is the inverse of the crystal's electronic permittivity, and is half way between at 0.4 Å. In our tests DD-RSH-CAM gives Cu₂O its measured gap, but makes those of CuCl, CuBr and CuI 0.5 to 0.8 eV too wide.", "As the Fermi level rises through the gap, the defect's charge goes from 0 to −1. (0/−1) is shallow: no deeper state of its hole was found, and a hydrogen-like model with a calculated band mass of 0.51 free-electron masses binds it by roughly 0.06 eV. No positive state was found to be stable in the gap.", "Counting from the valence-band top, the study from r²SCAN's energies, in HSE06's gap of 1.7 eV, has (0/−1) shallow, about 0.06 eV from the valence-band top by a hydrogen-like model.", "At a charge of −1, its 2 nearest S (at first 2.28 Å away) move by under 0.05 Å on average, and its 2 nearest Se (at first 2.42 Å away) move about 0.15 Å inwards.", "In DD-RSH-CAM some of the charge is in a band at a charge of 0, so that state is left out.", "These further numbers aren't settled. A state at a charge of 0 isn't counted, since some of the charge is in a band. If it is counted, then by DD-RSH-CAM's own states, at 0 and −1, (0/−1) lies 0.25 eV above the valence-band top. The energy of so spread a hole depends on the cell. At its one k-point, the perfect crystal's highest filled level lies 0.12 eV below the valence-band top, and the hole gains up to 0.22 eV by exchange with itself."]}, "run_times": {"this_property": ["Our DFT code, r²SCAN DFPT permittivity and Born charges with their ground state (8 atoms, 128 k-points, 10×10×10 k-mesh for the density and further k-points of its own for the field's response): 82 s on 16 vCPUs (AMD EPYC).", "Our DFT code, RPA@r²SCAN dielectric matrix at one q-point with its ground state (8 atoms, 4 k-points, 672 empty bands, 150 eV screening cutoff): 14 s on 16 vCPUs (AMD EPYC).", "Our DFT code, DD-RSH-CAM single point (8 atoms, 5×5×5 k-mesh): 95 s on 16 vCPUs (AMD EPYC).", "Our DFT code, DD-RSH-CAM's screened stand-in single point with band energies (8 atoms, 5×5×5 k-mesh, bands at 1 k-point): 87 s on 16 vCPUs (AMD EPYC).", "Our DFT code, r²SCAN single point (8 atoms, 72 k-points): 7 s on 4 vCPUs (Intel Xeon 6975P-C).", "Our DFT code, HSE06 single point with band energies (8 atoms, 5×5×5 k-mesh, bands at 1 k-point): 80 s on 16 vCPUs (AMD EPYC).", "Our DFT code, r²SCAN single point with band energies (8 atoms, 128 k-points, bands at 4 k-points): 19 s on 4 vCPUs (AMD EPYC).", "Our DFT code, r²SCAN DFPT Γ-point phonons, permittivity and Born charges with their ground state (8 atoms, 128 k-points, 10×10×10 k-mesh for the density and further k-points of its own for the field's response): 81 s on 16 vCPUs (AMD EPYC).", "pydefect, finite-size charge corrections, 6 runs: 2 to 3 s each on 4 vCPUs, summing to 13 s.", "Its runs, timed or not, include those on the perfect crystal, and the semilocal search for the defect's structures."]}}